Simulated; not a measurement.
{"formula": "SrS2", "space_group": "Immm", "property": "band gap", "method": {"name": "HSE06, without phonons or spin–orbit coupling, but for the values that name the coupling", "program": "dft", "known_error": "In our tests on 150 semiconductors to which it gave 1 to 4 eV, HSE06 missed the measured gap by 0.3 eV on average, and was up to about 1 eV too narrow in ionic ones."}, "notes": ["HSE06's band edges were sought on its k-mesh, at points where the ground state's bands lie at or near their edges, and where its own levels pointed to a narrower gap. So a place that symmetry doesn't fix is usually taken from those bands, and is only rough.", "Coordinates of k are in the reciprocal axes of the conventional cell."], "caution": "The crystal's structure or ground state is in some doubt; see the notes after the results.", "structure": {"cell": {"a": 5.196, "b": 5.313, "c": 5.714}, "sites": [["Sr", "2a", 0, 0, 0], ["S", "4f", 0.2967, 0.5, 0]], "relaxed_in": "r²SCAN+rVV10", "starting_structure": "a calculated one from the Alexandria database"}, "values": {"band_gap_eV": 1.58, "gap_type": "indirect", "valence_top_at": "zone-boundary point k = (0, 0.5, 0.5)", "conduction_bottom_at": "zone-boundary point k = (0.5, 0, 0.5)", "least_direct_gap_eV": 2.65, "least_direct_gap_at": "near k = (0.52, 0, 0.01)", "band_gap_with_spin_orbit_eV": 1.58}, "measured": ["Measured on SrS2 (C2/c): band gap 2.47 eV (nanostructure, diffuse reflectance)."], "ground_state": {"method": "r²SCAN+rVV10", "program": "dft", "energy_above_hull_meV_per_atom": 76, "band_gap_eV": 0.83, "magnetic_order": "none"}, "notes_on_the_results": {"notes": ["Spin–orbit coupling doesn't change the gap in r²SCAN on this structure, and so is taken not to change HSE06's.", "The remaining notes are on the crystal's structure and ground state.", "Another structure of this formula, a measured one (COD 2107167) in space group I4/mcm, lies 72 meV per atom below the crystal."]}, "run_times": {"this_property": ["HSE06 single point with band energies (3 atoms, 192 k-points, bands at 6 k-points): 6 s on 16 vCPUs (AMD EPYC).", "r²SCAN single point, 2 runs (3 atoms): 5 s (108 k-points) and 8 s (500 k-points) on 4 vCPUs (Intel Xeon).", "r²SCAN single point with band energies, 4 runs (3 atoms, 288 k-points): from 6 s (bands at 45 k-points) to 10 s (bands at 239 k-points) on 4 vCPUs (Intel Xeon), summing to 30 s.", "r²SCAN+SOC single point with band energies (3 atoms, 192 k-points, with a search for the band edges over many further k-points): 10 s on 4 vCPUs (Intel Xeon).", "Together these used 5.1 vCPU-minutes.", "Of these, the runs added for a study of the band edges with spin–orbit coupling (methods run: r²SCAN, r²SCAN+SOC) used 3.5 vCPU-minutes.", "A calculation may also rest on runs that weren't added for it."]}}